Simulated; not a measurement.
{"formula": "RbLi2AcSb2", "space_group": "P-3m1", "property": "refractive index and optical absorption", "method": {"name": "r²SCAN+rVV10 by independent particles, moved to HSE06's gap, without excitons, local fields, phonons or spin–orbit coupling", "program": "dft", "known_error": "In our tests on 54 crystals with direct gaps over 1.2 eV, it missed the refractive index measured below the gap by 3% on average, while Abbe numbers were about a quarter too high, and absorption near the edge was often only half the measured."}, "notes": ["If p, d or f levels of Sb form a band edge, spin–orbit coupling mixes them, which can brighten a weak or forbidden transition, though not one that parity forbids.", "The onsets share the error of HSE06's gap. In our tests on 150 semiconductors to which it gave 1 to 4 eV, HSE06 missed the measured gap by 0.3 eV on average, and was up to about 1 eV too narrow in ionic ones.", "The remaining notes are on the crystal's structure and ground state.", "Without spin–orbit coupling, a narrow gap in r²SCAN+rVV10 of a compound of Sb, Te, Hg or Tl can be too wide as well as too narrow.", "With spin–orbit coupling a gap in r²SCAN+rVV10 is usually too narrow, so it needn't be nearer the real one than the gap without."], "caution": "Some of these results are doubtful; see the notes after them.", "values": {"refractive_index_at_long_wavelengths": 2.93, "electronic_permittivity": 8.56, "refractive_index_at_589_nm": 4.28, "refractive_index_at_589_nm_by_polarisation": {"across c": 4.72, "along c": 3.25}, "birefringence_at_long_wavelengths": 0.073, "birefringence_at_589_nm": 1.471, "abbe_number": null, "onset_of_direct_absorption_at_1_per_μm_eV": 1.9, "onset_above_band_gap_eV": 0.6, "onset_of_direct_absorption_at_10_per_μm_eV": 1.96, "direct_absorption_at_589_nm_per_μm": 38, "efficiency_of_an_ideal_solar_cell_0.5_μm_thick_by_direct_absorption_percent": 15.7}, "structure": {"cell": {"a": 4.822, "c": 9.429}, "sites": [["Rb", "1a", 0, 0, 0], ["Li", "2d", "1/3", "2/3", 0.2566], ["Ac", "1b", 0, 0, 0.5], ["Sb", "2d", "1/3", "2/3", 0.7131]], "relaxed_in": "r²SCAN+rVV10", "starting_structure": "a calculated one from the Alexandria database"}, "ground_state": {"method": "r²SCAN+rVV10", "program": "dft", "energy_above_hull_meV_per_atom": 0, "magnetic_order": "none"}, "notes_on_the_results": {"notes": ["Every transition is moved up by 0.20 eV, which makes the least direct gap 1.70 eV, as in HSE06. The band gap in HSE06 is 1.30 eV, and without phonons nothing is absorbed between the two.", "The transition across r²SCAN+rVV10's least direct gap, at Γ, is weak: its Kane energy 2|p|²/m is 0.16 eV, as a mean over polarisations (0.24 across c and 0.00 along c). That is summed over the 2 transitions within about 0.03 eV of the lowest. The first transition at that point whose mean Kane energy is 1 eV or more lies 0.22 eV higher.", "The polarisations' onsets lie close together: their spread, from where one reaches 1 per μm to where all do, is 0.04 eV.", "Up to 9 eV, the mean ε₂, smoothed by 0.1 eV, has peaks of 12 at 2.2 eV and 11 at 4.1 eV.", "Light of 589 nm lies above the direct gap, so the index there is the real part of a complex one, which we haven't tested and which can change fast with the wavelength. The mean index doesn't rise from 656 nm to 486, where it is 4.22 and 2.88, so it has no Abbe number.", "Sunlight (AM1.5G) offers 35.9 mA/cm² above the band gap of 1.30 eV, of which a film 500 nm thick on a mirror, with no reflection at its front, absorbs 17.4 by direct transitions. With only the radiative loss of a perfect absorber with that gap, a film's efficiency would be 15.7%. With so indirect a gap a real film also absorbs with a phonon's help, as silicon does, and could be far more efficient.", "Spin–orbit coupling, which is left out, narrows the least direct gap by 0.24 eV, and may move the onsets by as much."]}, "run_times": {"this_property": ["HSE06 single point with band energies (6 atoms, 108 k-points, bands at 3 k-points): 55 s on 16 vCPUs (Intel Xeon).", "r²SCAN+rVV10 single point with independent-particle optics, 2 runs (6 atoms, 108 k-points): 20 s (1 k-point for the optics, 23 empty bands) and 7.8 min (46 empty bands, k·p interpolation between the k-points) on 4 vCPUs (Intel Xeon).", "Together these used 47 vCPU-minutes."]}}